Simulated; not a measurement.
{"property": "core-level binding energies and their shifts (XPS)", "surface": "hydroxylated α-Al₂O₃(0001), with 5.1 terminal OH and 5.1 bridging OH per nm²", "species": "BCl3 (boron trichloride), after a reaction on the surface. It is split into BCl2 (bonded to the surface's O) and Cl (bonded to the surface's Al). Within the adsorbate 1 B–Cl bond opened. Within the slab 1 Al–O bond opened and 1 Al–O bond formed.", "structure_from": "r²SCAN+rVV10 in our DFT code relaxed it, after a search with a learned potential. That search was for the whole adsorbate and met this product on the way, so other products may lie lower, and the barrier to it wasn't calculated. In that functional it lies at -2.27 eV from the clean slab and the free adsorbate.", "series": ["Core levels of the products of the adsorption of BCl3 on α-Al₂O₃(0001), changing how the surface is ended"], "slab": "The slab was cut from the bulk crystal, with 4 Al–O₃–Al layers, of which the lowest is held. Water was split on it, at places that were sought with the learned potential PET-MAD and ranked in r²SCAN+rVV10. Its back has the same ending, which is held too. Here its cell has 28 H, 98 O, 56 Al, B and 3 Cl in all, on 1.37 nm², which makes 0.73 of the added species per nm².", "definition": "A binding energy is the energy that takes one electron out of that atom's core shell, with the other electrons relaxed and the nuclei held, as in the main line of an X-ray photoelectron spectrum (XPS). It counts from the clean face's vacuum level, with the substrate's own lines held where they are on the clean face, as spectra are aligned in practice. A measured spectrum counts from the sample's Fermi level, and so lies several eV lower, so it's the distances between the lines here, the substrate's included, that compare with one. A shift is this line less the other, so that a positive one is a higher binding energy. Its initial-state part is the change in the depth of the shell's Kohn–Sham level without a hole, and its final-state part is the rest, which is negative where the hole is better screened. Satellites, multiplets and vibrations are left out.", "method": "Plane-wave PAW DFT in VASP 6.6.1, in r²SCAN, HSE06 and PBEsol, all on that one structure, with a cutoff of 450 eV, real-space projectors, Gaussian smearing of 0.05 eV, the Γ point, and the Coulomb kernel cut off across the vacuum. The PAW files are H, O, Al_GW, B and Cl_GW. Each energy is the difference of two self-consistent total energies, with and without the hole (ΔSCF). The hole is spherical and has no spin, and the rest of the core is frozen. The runs have no spin. The electron leaves the slab. Our own classical correction turns the thin slab, with a hole in every cell, into a thick solid with one hole. It treats the hole as a charge in a layered dielectric (after Komsa and Pasquarello, Phys. Rev. Lett. 110, 095505, 2013), whose permittivity is the slab's own answer to a field in r²SCAN. With a hole the bands' fillings are held, with few or no empty bands, so VASP's warnings of too few bands and of their order are expected. The energy is minimised until a step gains under 3 meV, or for at most 16 steps (twice, if those still gain over 30), in PBEsol from the ground state's orbitals, and then in each other functional from the last one's. That aims at the state which grows out of the ground state, though where the hole pulls an empty level down, electrons can drift into it. Charges are Bader's, from critic2, and count the hole's own. They're only a rough guide to a shift, since a hole makes its atom's basin swell, and the border between two atoms of one element moves easily. So a species' gain of Bader electrons overstates what the hole draws from the slab, most of all where its atom is bonded to the surface. A bond here is a distance within about 0.4 Å of the sum of two covalent radii.", "scale": "The calculation gives only differences, so each functional is made to match one measured line of each element, which no shift depends on: B 1s at 199.98 eV in BCl3 gas (as given by Beach, 1985); Cl 2p3/2 at 207.39 eV in HCl gas (as given by Beach, 1985); Al 2p3/2 at 72.7 eV from the Fermi level in aluminium (as given by Preobrajenski et al., 2021), with HSE06 made to match r²SCAN on AlCl3 gas instead; O 1s at 539.9 eV in H2O gas (as given by Ozaki et al., 2016). ", "known_errors": "Our lab check was on OH, water and small molecules on oxides, half of them on TiO₂. r²SCAN missed 14 measured shifts between two lines of one element in one sample by 0.30 eV on average, or 11% of their mean size (HSE06 by 0.31 eV and PBEsol by 0.29 eV), and by 1.1 at most, and had the right sign in 14 of the 14 of 0.2 eV or more. It missed 4 distances between lines of unlike elements by 0.34 eV on average, or 0.16% (HSE06 by 0.26 eV and PBEsol by 0.53 eV), and by 0.5 at most. That met our own marks. It had no case like this one, with such a species on this sort of substrate, so these values' errors may be larger. The scale of Al is set in a metallic crystal, and carries over to other materials less well. On such scales r²SCAN's binding energies of gases were off from measurements by -0.1 to +0.1 eV for Sn, -1.2 to -0.3 eV for Ti, -1.1 to -0.3 eV for Cr, +0.3 to +0.4 eV for Fe and +0.2 to +0.9 eV for Co (at most 0.3%), and no other element was tested. A distance between such a line and another element's has that error too, and shifts between like compounds should be surer. On the molecules by which we chose the PAW files, r²SCAN's shifts differed on average from those of all-electron PySCF, whose whole core relaxes, by 0.10 eV for B (3%; 5 molecules; 0.12 eV in the final-state part alone), 0.09 eV for Cl (3%; 7 molecules; 0.03 eV in the final-state part alone), 0.15 eV for Al (6%; 6 molecules; 0.09 eV in the final-state part alone) and 0.03 eV for O (2%; 8 molecules; 0.05 eV in the final-state part alone). In tests on a few insulators and semiconductors, a line moved by 0.03 eV on average and 0.16 at most with the holes twice as far apart, at the same coverage (21 holes, in PBEsol); by 0.03 eV on average and 0.10 at most with a thicker slab (9 holes, in PBEsol); by 0.01 eV on average and 0.08 at most with a finer k-mesh (15 holes, in PBEsol); by 0.03 eV on average and 0.13 at most with a cutoff of 600 eV and exact projectors (9 holes, in r²SCAN). Between our thin slabs of one compound, the distance of the substrate's own lines from each other varies by up to about 0.4 eV (0.7 in SrTiO₃). No shift of a surface species from a free molecule was checked against measurements, and such a one also has the error of the face's vacuum level. The lines are for this coverage, and include the field of the species in the other cells. In three PBEsol tests outside metals, a quarter of the coverage moved a line by 0.14 to 0.37 eV, or 14 to 27% of the species' change to the vacuum level. A line also depends on its structure: bonds 0.02 Å shorter moved one molecule's Hf 4f by 0.22 eV.", "substrate": {"about": "Its own lines are of a hole on one atom near the clean slab's middle, which is only 6 Å under its outermost atoms, moved by their initial-state shifts to the mean of that element's atoms there.", "binding_energy_eV": {"Al 2p3/2": {"r²SCAN": 79.81, "HSE06": 79.76, "PBEsol": 79.46}, "O 1s": {"r²SCAN": 536.52, "HSE06": 536.49, "PBEsol": 536.51}}, "electronic_permittivity_in_the_slab's_middle_in_r²SCAN": 3.1, "change_of_the_vacuum_level_from_the_clean_face's_in_r²SCAN_eV": 0.45}, "lines": [{"line": "B 1s", "atom": "B1", "which_is": "B in BCl2, bonded to 2 Cl, and to 2 O of the surface", "atoms_like_it_with_itself": 1, "bond_lengths_ang": {"Cl": [1.81, 1.85], "surface O": [1.5, 1.5]}, "height_over_the_clean_face's_outermost_heavy_atom_ang": 0.9, "binding_energy_eV": {"r²SCAN": 198.84, "HSE06": 198.75, "PBEsol": 198.79}, "shifts": [{"from": "free BCl3's B bonded to 3 Cl", "eV": {"r²SCAN": -1.14, "HSE06": -1.23, "PBEsol": -1.19}, "initial-state_part_in_r²SCAN_eV": -0.38, "final-state_part_in_r²SCAN_eV": -0.76}], "in_r²SCAN": {"bader_charge_without_and_with_the_hole_e": [2.23, 1.24], "species'_gain_of_bader_electrons_with_the_hole": 0.67, "correction_for_the_hole's_images_already_included_eV": 2.77}}, {"line": "Cl 2p3/2", "atom": "Cl2", "which_is": "Cl, bonded to Al of the surface", "atoms_like_it_with_itself": 1, "bond_lengths_ang": {"surface Al": [2.11]}, "height_over_the_clean_face's_outermost_heavy_atom_ang": 0.4, "binding_energy_eV": {"r²SCAN": 204.51, "HSE06": 204.51, "PBEsol": 204.45}, "shifts": [{"from": "free BCl3's Cl bonded to B", "eV": {"r²SCAN": -2.37, "HSE06": -2.38, "PBEsol": -2.41}, "initial-state_part_in_r²SCAN_eV": -1.39, "final-state_part_in_r²SCAN_eV": -0.98}], "in_r²SCAN": {"bader_charge_without_and_with_the_hole_e": [-0.81, 0.04], "species'_gain_of_bader_electrons_with_the_hole": 0.13, "correction_for_the_hole's_images_already_included_eV": 2.61}}, {"line": "Cl 2p3/2", "atom": "Cl3", "which_is": "Cl in BCl2, bonded to B", "atoms_like_it_with_itself": 2, "bond_lengths_ang": {"B": [1.81]}, "height_over_the_clean_face's_outermost_heavy_atom_ang": 2.4, "binding_energy_eV": {"r²SCAN": 204.86, "HSE06": 204.88, "PBEsol": 204.83}, "shifts": [{"from": "free BCl3's Cl bonded to B", "eV": {"r²SCAN": -2.01, "HSE06": -2.02, "PBEsol": -2.03}, "initial-state_part_in_r²SCAN_eV": -1.25, "final-state_part_in_r²SCAN_eV": -0.76}], "in_r²SCAN": {"bader_charge_without_and_with_the_hole_e": [-0.72, 0.06], "species'_gain_of_bader_electrons_with_the_hole": 0.14, "range_of_the_like_atoms'_initial-state_shifts_from_this_one_eV": [0.0, 0.07], "correction_for_the_hole's_images_already_included_eV": 2.89}}, {"line": "Al 2p3/2", "atom": "Al4", "which_is": "surface Al bonded to 3 O, and to Cl of the species", "atoms_like_it_with_itself": 1, "bond_lengths_ang": {"O": [1.73, 1.74, 1.83], "species Cl": [2.11]}, "height_over_the_clean_face's_outermost_heavy_atom_ang": -1.7, "binding_energy_eV": {"r²SCAN": 79.8, "HSE06": 79.78, "PBEsol": 79.53}, "shifts": [{"from": "the substrate's own line", "eV": {"r²SCAN": -0.01, "HSE06": 0.01, "PBEsol": 0.07}, "initial-state_part_in_r²SCAN_eV": -0.26, "final-state_part_in_r²SCAN_eV": 0.25}], "in_r²SCAN": {"bader_charge_without_and_with_the_hole_e": [2.46, 2.88], "correction_for_the_hole's_images_already_included_eV": 2.47}}, {"line": "O 1s", "atom": "O5", "which_is": "surface O bonded to H and Al, and to B of the species", "atoms_like_it_with_itself": 2, "bond_lengths_ang": {"H": [0.97], "Al": [2.04], "species B": [1.5]}, "hydrogen_bonds": ["accepted from O, 1.77 Å from the H"], "height_over_the_clean_face's_outermost_heavy_atom_ang": -0.1, "binding_energy_eV": {"r²SCAN": 538.96, "HSE06": 538.96, "PBEsol": 538.89}, "shifts": [{"from": "the substrate's own line", "eV": {"r²SCAN": 2.44, "HSE06": 2.47, "PBEsol": 2.38}, "initial-state_part_in_r²SCAN_eV": 1.71, "final-state_part_in_r²SCAN_eV": 0.73}], "in_r²SCAN": {"bader_charge_without_and_with_the_hole_e": [-1.48, -0.91], "range_of_the_like_atoms'_initial-state_shifts_from_this_one_eV": [0.0, 0.2], "correction_for_the_hole's_images_already_included_eV": 2.65}}, {"line": "Al 2p3/2", "atom": "Al6", "which_is": "surface Al bonded to 5 O", "atoms_like_it_with_itself": 1, "bond_lengths_ang": {"O": [1.75, 1.75, 1.87, 1.89, 2.04]}, "height_over_the_clean_face's_outermost_heavy_atom_ang": -1.6, "binding_energy_eV": {"r²SCAN": 80.35, "HSE06": 80.34, "PBEsol": 80.04}, "shifts": [{"from": "the substrate's own line", "eV": {"r²SCAN": 0.55, "HSE06": 0.58, "PBEsol": 0.58}, "initial-state_part_in_r²SCAN_eV": 0.22, "final-state_part_in_r²SCAN_eV": 0.33}], "in_r²SCAN": {"bader_charge_without_and_with_the_hole_e": [2.51, 2.98], "correction_for_the_hole's_images_already_included_eV": 2.48}}], "agreement_of_the_functionals": {"shifts_whose_sign_they_agree_on": 5, "shifts_whose_sign_they_disagree_on": 0, "other_shifts_within_0.1_eV_of_zero_in_one_or_more": 1, "their_mean_span": "0.06 eV, or 4% of the shifts' mean size"}, "clean_face's_top_atoms'_binding_energies_in_r²SCAN_eV": ["O bonded to H and Al, 0.0 Å deep: 537.04", "Al bonded to 4 O, 1.7 Å deep: 79.44", "O bonded to H and 3 Al, 2.2 Å deep: 539.09", "Al bonded to 6 O, 3.3 Å deep: 79.55", "O bonded to 3 Al, 2.4 Å deep: 536.26"], "structure": {"about": "In Å, with z along the outward normal. The atoms with lines are numbered, and the rest of the species and the slab's nearest atoms follow.", "cell_ang": [[12.576, 0.0, 0.0], [-6.288, 10.891, 0.0], [0.0, 0.0, 25.0]], "atoms": ["B1 0.00 0.00 0.00", "Cl2 3.51 2.69 -0.53", "Cl3 0.67 -0.85 1.45", "Al4 3.50 2.60 -2.64", "O5 1.05 0.27 -1.03", "Al6 -0.08 -0.52 -2.54", "Cl -0.96 1.53 0.40", "H 1.87 -0.18 -0.80", "O -0.83 -0.89 -0.87", "O 4.95 1.95 -3.33", "O 3.17 4.15 -3.35", "O -0.44 1.02 -3.31", "O 1.34 -1.18 -3.31", "H 1.62 1.31 -2.35", "O 2.14 1.49 -3.17", "O -1.44 -1.64 -3.23", "H -1.64 -1.32 -0.54", "H -2.00 -1.83 -2.46", "H 5.19 4.49 -2.39", "H -0.51 3.95 -0.29", "O 5.74 4.59 -3.18", "Al 6.11 3.00 -4.18", "Al 2.49 -0.11 -4.18", "Al 1.61 4.58 -4.15", "Al -1.97 1.45 -4.15", "O 4.69 3.58 -5.45", "O 3.54 0.94 -5.42", "O 4.05 -0.50 -3.36", "Al 5.11 0.50 -4.52", "O 0.46 3.51 -3.31", "Al 4.22 5.16 -4.52"]}, "run_times": ["the ground state of a slab in VASP, in PBEsol and then r²SCAN and then HSE06, with its answer to a field (186 atoms): 2,212 s on 16 vCPUs (Intel Xeon).", "a core hole of a slab in VASP, in PBEsol and then r²SCAN and then HSE06, 6 runs (186 atoms): 1,407 to 2,332 s each on 16 vCPUs (AMD EPYC, Intel Xeon)."]}